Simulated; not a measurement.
{"formula": "CaCuGeO4·H2O", "space_group": "P2_1/c", "property": "relaxed structure and formation energy", "method": {"name": "r²SCAN+U (U = 3 eV on Cu)", "program": "dft", "known_error": "On oxides, oxysalts and halides of mono- and divalent Cu in our tests, each left out of the fit of its elements' energies, it missed measured formation enthalpies by 0.02 eV per atom on average. Its competing phases and elements may have used any of our builds. Put on one zero, their energies agreed within 0.13 meV per atom in nine of ten, but about one magnetic run in fifty ended in another state."}, "notes": ["A learned potential took the relaxation's first steps, and DFT finished it. No distortion of lower symmetry was looked for, except any that an order of spins or orbitals brings, so the crystal may be unstable against one.", "The hull is built from a list of measured and predicted phases of these elements, in the same method. Most of those were relaxed by a learned potential and then loosely by DFT, which in a few left the potential's cell as it was.", "The energies of the metals with a U, and of O₂, F₂ and Cl₂, each have a shift that is fitted to measured formation enthalpies.", "The formation energy leaves out zero-point energy, which matters with so much hydrogen.", "A label such as Cu1 counts that element's sites, in the structure's order.", "Our list of phases has no other structure of this formula, so none was compared.", "Its gap is called direct or indirect in the zone of the magnetic cell, which is twice as large as the crystal's primitive cell and folds its bands.", "In our tests on ten oxides and oxychlorides of divalent Cu, the gap in r²SCAN with a U missed measured ones by 0.4 eV on average, and was from 1.0 too narrow to 0.4 too wide.", "r²SCAN+U can choose the wrong magnetic order, or give one to a crystal that really has none."], "caution": "Some of these results are doubtful; see the notes after them.", "structure": {"cell": {"a": 5.135, "b": 16.141, "c": 5.492, "beta": 102.71}, "sites": [["Ca", "4e", 0.1498, 0.1773, 0.3408], ["Cu", "2a", 0, 0, 0], ["Cu", "2d", 0.5, 0, 0.5], ["Ge", "4e", 0.4837, 0.1119, 0.9652], ["O", "4e", 0.1397, 0.7083, 0.8729], ["O", "4e", 0.1658, 0.6056, 0.4721], ["O", "4e", 0.3402, 0.0499, 0.1726], ["O", "4e", 0.3373, 0.0861, 0.6559], ["O", "4e", 0.3987, 0.2117, 0.0413], ["H", "4e", 0.138, 0.6678, 0.7383], ["H", "4e", 0.3205, 0.736, 0.907]], "relaxed_in": "r²SCAN+U (U = 3 eV on Cu)", "before_relaxation": {"source": "a calculated one from the Materials Project", "space_group": "P2_1/c", "cell": {"a": 5.22, "b": 16.266, "c": 5.572, "beta": 102.61}, "sites": [["Ca", "4e", 0.1568, 0.1779, 0.338], ["Cu", "2a", 0, 0, 0], ["Cu", "2d", 0.5, 0, 0.5], ["Ge", "4e", 0.4895, 0.1113, 0.9645], ["O", "4e", 0.1329, 0.7084, 0.8797], ["O", "4e", 0.1607, 0.6057, 0.4694], ["O", "4e", 0.3397, 0.0487, 0.1699], ["O", "4e", 0.347, 0.0878, 0.6533], ["O", "4e", 0.4081, 0.2118, 0.0411], ["H", "4e", 0.137, 0.6668, 0.7505], ["H", "4e", 0.3122, 0.7368, 0.9158]]}}, "values": {"formation_energy_eV_per_atom": -1.818, "energy_above_hull_meV_per_atom": 0, "band_gap_eV": 2.5, "gap_is_direct": false, "least_direct_gap_eV": 2.52, "density_g_per_cm3": 3.86, "volume_Å3_per_atom": 11.1, "magnetic_order": "antiferromagnetic", "kind_of_order_is_decided_in_this_method": true, "net_moment_μB_per_formula_unit": 0.0, "dimensions_of_bonding": 3, "is_polar": false, "nearest_neighbours_Å": {"O–H": 0.99, "Ge–O": 1.74, "Cu–O": 1.92, "Ca–O": 2.31}, "neighbours": {"Ca": "7 O at 2.31 to 2.54 Å", "Cu1 and Cu2": "4 O at 1.92 to 1.98 Å [CuO₄ square]", "Ge": "4 O at 1.74 to 1.79 Å [GeO₄ tetrahedron, angles 102 to 113°]", "O1": "2 H at 0.99 and 1.01 Å (107° apart) and 2 Ca at 2.44 and 2.50 Å (Ca–O–Ca 94°)", "O2 and O4": "1 Ge at 1.75 to 1.76 Å, 1 Cu at 1.92 to 1.93 Å (Ge–O–Cu 118 to 119°) and 1 Ca at 2.31 to 2.39 Å", "O3": "1 Ge at 1.79 Å, 2 Cu at 1.97 and 1.98 Å and 1 Ca at 2.54 Å", "O5": "1 H at 1.64 Å (bonded to another atom), 1 Ge at 1.74 Å and 2 Ca at 2.33 and 2.36 Å", "H1": "1 O at 0.99 Å, facing 1 O at 1.80 Å (O–H···O 171°)", "H2": "1 O at 1.01 Å, facing 1 O at 1.64 Å (O–H···O 175°)"}, "shortest_distances_of_other_pairs_Å": {"Cu–Ge": 3.11, "Ca–Ge": 3.14, "Cu–Cu": 3.32, "Ca–Cu": 3.39, "Ca–Ca": 3.61, "Ge–Ge": 3.63}, "lowest_mixture_of_other_formulas": [{"formula": "CaGeO2(OH)2", "space_group": "Cc", "share_of_atoms": 0.8, "formation_energy_eV_per_atom": -2.054, "structure_is_by_analogy": true}, {"formula": "CuO", "space_group": "C2/c", "share_of_atoms": 0.2, "formation_energy_eV_per_atom": -0.813, "structure_is_from": "the Materials Project"}], "energy_above_that_mixture_meV_per_atom": -13}, "notes_on_the_results": {"notes": ["Through its 7 O, Ca shares edges with 2 Ca, 2 Cu and 1 Ge, and corners with 3 Ge. Through its 4 O, each Cu shares edges with 2 Ca, and corners with 2 Cu (Cu–O–Cu 115°) and 4 Ge. Through its 4 O, Ge shares an edge with 1 Ca, and corners with 3 Ca and 4 Cu.", "The formation energy is relative to fcc Ca, Cu's fitted energy, diamond Ge, O₂'s fitted energy and H₂ molecules.", "The relaxed crystal is itself among the listed phases, one from the Materials Project, and the Materials Project or the COD lists a sample in its space group.", "Occupations of the d shells' natural orbitals, out of 1 for each spin, with U = 3 eV on Cu: Cu1, majority 1.00 × 3, 0.99, 0.98 and minority 1.00 × 3, 0.98, 0.35; Cu2, majority 1.00 × 3, 0.99, 0.98 and minority 1.00 × 3, 0.98, 0.35.", "The electrons with a U may settle in several states, and this is the lowest that a search found in this cell."]}, "run_times": {"relaxation_and_ground_state": ["The learned potential PET-MAD, first guess at the structure, which DFT may not use (40 atoms): 18 s on 4 vCPUs (Intel Xeon).", "r²SCAN+U single point, 30 runs (spin-polarised): from 13 s (40 atoms, 24 k-points, light settings) to 1.9 min (80 atoms, 48 k-points) on 16 vCPUs (AMD EPYC), summing to 15 min.", "r²SCAN+U single point (40 atoms, 24 k-points, light settings): 24 s on 4 vCPUs (AMD EPYC).", "r²SCAN+U search for the lowest filling of the orbitals (40 atoms, 9 k-points, spin-polarised, light settings): 86 s on 4 vCPUs (AMD EPYC).", "r²SCAN+U search for the lowest filling of the orbitals (80 atoms, 4 k-points, spin-polarised, light settings): 46 s on 16 vCPUs (AMD EPYC).", "r²SCAN+U relaxation (40 atoms, 24 k-points, spin-polarised, 7 steps): 36 s on 16 vCPUs (AMD EPYC).", "r²SCAN+U single point with band energies, 3 runs (80 atoms, 48 k-points, spin-polarised): from 2.4 min (bands at 20 k-points) to 3.8 min (bands at 49 k-points) on 16 vCPUs (AMD EPYC), summing to 9.8 min.", "Together these used 7.0 vCPU-hours."]}}